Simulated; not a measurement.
{"formula": "Ca2AlMoO5", "space_group": "Cc", "property": "magnetic ordering temperature, exchange couplings and magnons", "method": {"name": "r²SCAN linear response, with a classical Monte Carlo", "program": "The DFT code and UppASD 6.0.2", "known_error": "On insulators it came within a fifth of the measured ordering temperature for 10 of 16 in our first test, but within a quarter for only 3 of 11 in a second, where it gave 0.5 to 5 times the measured one."}, "notes": ["These values belong to the calculated collinear order, which may well not be the real one, and another order would have others.", "The spins are turned slightly, with all the electrons free to relax, and the energy is mapped on E = −Σ J e·e over pairs of unit vectors, so a positive J favours parallel spins.", "The magnons are from linear spin-wave theory without anisotropy.", "The response is on a k-mesh of 75 points, with 192 empty bands and a smearing of 0.05 eV.", "Moments on 4d and 5d elements, here Mo, often shrink when they're turned far, which this model leaves out. Of the insulators on which we first tested this response against measurement, only one had such spins.", "The response leaves out the U with which the crystal was relaxed.", "The Curie–Weiss temperature is much rougher than an ordering temperature, and can have the wrong sign where couplings compete.", "A coupling's neighbours are the number of such pairs that an atom of its first site has, on average.", "With the same couplings, quantum spins S would have mean-field and Curie–Weiss temperatures (S + 1)/S times as large as these classical ones.", "The remaining notes are on the crystal's structure and ground state.", "The gap in r²SCAN+U may be too narrow, but a U on Mo or W can also open a gap in a crystal that is really a metal.", "r²SCAN+U can choose the wrong magnetic order, or give one to a crystal that really has none."], "caution": "Some of these results are doubtful; see the notes after them.", "structure": {"cell": {"a": 15.267, "b": 5.768, "c": 5.623, "beta": 110.55}, "sites": [["Ca", "4a", 0, 0.2185, 0], ["Ca", "4a", 0.2289, 0.2735, 0.1368], ["Al", "4a", 0.361, 0.1756, 0.7741], ["Mo", "4a", 0.1134, 0.2518, 0.5696], ["O", "4a", 0.0904, 0.4465, 0.8533], ["O", "4a", 0.1356, 0.0514, 0.2872], ["O", "4a", 0.2621, 0.3399, 0.7515], ["O", "4a", 0.3588, 0.0733, 0.4658], ["O", "4a", 0.465, 0.3337, 0.8897]], "relaxed_in": "r²SCAN+U (U = 2.7 eV on Mo)", "starting_structure": "a calculated one from the Materials Project"}, "values": {"neel_temperature_K": 340, "mean_field_temperature_K": 696, "curie_weiss_temperature_K": -674, "model_keeps_the_order": true, "magnon_bandwidth_meV": 140, "fastest_magnon_speed_km_per_s": 61, "slowest_magnon_speed_km_per_s": 6.8, "mean_spins_with_what_they_induce_μB": {"Mo": 2.7}, "chief_couplings": [{"pair": "Mo–Mo", "distance_Å": 4.01, "neighbours": 2, "spins": "opposed", "J_meV": -42.0}, {"pair": "Mo–Mo", "distance_Å": 4.04, "neighbours": 2, "spins": "opposed", "J_meV": -46.5}, {"pair": "Mo–Mo", "distance_Å": 5.62, "neighbours": 2, "spins": "parallel", "J_meV": -1.2}, {"pair": "Mo–Mo", "distance_Å": 5.77, "neighbours": 2, "spins": "parallel", "J_meV": -1.4}, {"pair": "Mo–Mo", "distance_Å": 7.15, "neighbours": 2, "spins": "opposed", "J_meV": -0.14}, {"pair": "Mo–Mo", "distance_Å": 8.06, "neighbours": 4, "spins": "parallel", "J_meV": 2.1}]}, "ground_state": {"method": "r²SCAN+U", "program": "dft", "energy_above_hull_meV_per_atom": 26, "magnetic_order": "antiferromagnetic"}, "notes_on_the_results": {"notes": ["In this calculation it is an insulator.", "All of one atom's couplings add up to: Mo +180 meV. In such a sum each counts as positive where it favours this order. The model fades them out between 7 and 14 Å, and each sum is of the faded ones, though the chief couplings are given whole. In the model, parallel spins lie 177 meV per spin above this order, with the structure held.", "In the model this order is stable against every small turn, so no spiral, canting or other order lies lower.", "In one direction its order has next to no stiffness, since its layers or chains are hardly coupled or since couplings cancel, and a lone layer or chain of such spins never quite orders. So the Monte Carlo's figure is only an estimate: the temperature at which the order spreads across the finite sample that was simulated, or across one of its layers. Whether and where the real crystal orders would depend on its anisotropy and on quantum fluctuations, which are left out."]}, "run_times": {"this_property": ["r²SCAN single point (18 atoms, 64 k-points, spin-polarised, light settings): 13 s on 16 vCPUs (AMD EPYC).", "r²SCAN single point with exchange couplings (18 atoms, 75 k-points, spin-polarised): 3.9 min on 16 vCPUs (AMD EPYC).", "UppASD, classical Heisenberg Monte Carlo temperature scan with the model's ground state and spin waves (2 spins and 90 couplings per cell, supercells of some thousands of spins): 98 s on 16 vCPUs (AMD EPYC).", "Together these used 92 vCPU-minutes."]}}